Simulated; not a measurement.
{"formula": "Au5In", "space_group": "C2/m", "property": "relaxed structure and formation energy", "method": {"name": "r²SCAN", "program": "dft", "known_error": "On alloys and other crystals with few anions or none in our tests, it missed measured formation enthalpies by 0.05 eV per atom and volumes by 1.5% on average. Its competing phases and elements may have used any of our builds. Put on one zero, their energies agreed within 0.13 meV per atom in nine of ten, but about one magnetic run in fifty ended in another state."}, "notes": ["The values with spin–orbit coupling rest on a further run, with no atom moved. All the others leave it out.", "The hull is built from a list of measured and predicted phases of these elements, in the same method. Most of those were relaxed by a learned potential and then loosely by DFT, which in a few left the potential's cell as it was.", "In our tests the cohesive energies of 22 transition metals missed by 0.4 eV per atom on average, and a compound carries its elements' errors in proportion.", "The states at the Fermi level are averaged over about 0.1 eV.", "A label such as Au1 counts that element's sites, in the structure's order.", "The formation energy is relative to fcc Au and tetragonal In."], "structure": {"cell": {"a": 9.423, "b": 4.133, "c": 5.91, "beta": 109.4}, "sites": [["Au", "2a", 0, 0, 0], ["Au", "4i", 0.3295, 0, 0.669], ["Au", "4i", 0.3379, 0, 0.1674], ["In", "2c", 0, 0, 0.5]], "relaxed_in": "r²SCAN", "before_relaxation": {"source": "a calculated one from the Alexandria database", "space_group": "Cm", "cell": {"a": 10.646, "b": 3.181, "c": 6.987, "beta": 107.84}, "sites": [["Au", "2a", 0, 0, 0], ["Au", "2a", 0.0473, 0, 0.5968], ["Au", "2a", 0.3326, 0, 0.6678], ["Au", "2a", 0.3824, 0, 0.2582], ["Au", "2a", 0.712, 0, 0.9281], ["In", "2a", 0.67, 0, 0.3371]]}}, "values": {"formation_energy_eV_per_atom": -0.09, "energy_above_hull_meV_per_atom": 5, "cohesive_energy_eV_per_atom": 3.34, "band_gap_eV": 0.0, "states_at_fermi_level_per_eV_per_atom": 0.29, "unenhanced_sommerfeld_coefficient_mJ_per_K2_per_mol_of_atoms": 0.69, "density_g_per_cm3": 16.82, "volume_Å3_per_atom": 18.09, "magnetic_order": "none", "formation_energy_with_spin_orbit_eV_per_atom": -0.087, "band_gap_with_spin_orbit_eV": 0.0, "states_at_fermi_level_with_spin_orbit_per_eV_per_atom": 0.31, "dimensions_of_bonding": 3, "is_polar": false, "nearest_neighbours_Å": {"Au–In": 2.91, "Au–Au": 2.92}, "neighbours": {"Au1": "10 Au (8 at 2.93 and 2 at 3.00 Å) and 2 In at 2.96 Å [cuboctahedron]", "Au2": "9 Au at 2.92 to 2.99 Å and 3 In (1 at 2.93 and 2 at 2.99 Å) [cuboctahedron]", "Au3": "2 In at 2.91 Å and 10 Au at 2.92 to 3.00 Å [cuboctahedron]", "In": "12 Au at 2.91 to 2.99 Å [cuboctahedron]"}, "lowest_mixture_of_other_formulas": [{"formula": "Au10In3", "space_group": "P6_3/m", "share_of_atoms": 0.722, "formation_energy_eV_per_atom": -0.131, "structure_is_from": "the Materials Project"}, {"formula": "Au", "share_of_atoms": 0.278}], "energy_above_that_mixture_meV_per_atom": 5}, "notes_on_the_results": {"notes": ["DFT reaches this structure both by itself and after a learned potential has taken the relaxation's first steps. No distortion of lower symmetry was looked for, except any that an order of spins or orbitals brings, so the crystal may be unstable against one.", "The crystal's relaxation began in space group Cm with 6 atoms in the primitive cell, and ended within 0.03 Å of the higher symmetry of space group C2/m.", "Another structure of this formula, one from Alexandria in space group R32, lies 5 meV per atom below the crystal, which counts as a tie, and has nearly the same volume.", "No lower state came from starting with parallel spins."]}, "run_times": {"relaxation_and_ground_state": ["The learned potential PET-MAD, first guess at the structure, which DFT may not use (6 atoms): 20 s on 4 vCPUs (AMD EPYC).", "r²SCAN single point, 5 runs (6 atoms): from 7 s (288 k-points, light settings) to 34 s (288 k-points, spin-polarised, light settings) on 4 vCPUs (Intel Xeon), summing to 81 s.", "r²SCAN single point (6 atoms, 972 k-points): 10 s on 16 vCPUs (Intel Xeon).", "r²SCAN relaxation, 3 runs (6 atoms): from 21 s (405 k-points, 9 steps) to 27 s (972 k-points, 6 steps) on 16 vCPUs (Intel Xeon), summing to 69 s.", "r²SCAN relaxation, 3 runs (6 atoms): from 16 s (144 k-points, 6 steps) to 55 s (144 k-points, 8 steps) on 4 vCPUs (Intel Xeon), summing to 2.0 min.", "r²SCAN single point with band energies (6 atoms, 480 k-points, bands at 543 k-points): 12 s on 16 vCPUs (Intel Xeon).", "r²SCAN single point with density of states (6 atoms, 240 k-points, 1,920-point k-mesh for the density of states): 12 s on 16 vCPUs (Intel Xeon).", "r²SCAN+SOC single point with density of states (6 atoms, 240 k-points, 1,920-point k-mesh for the density of states): 49 s on 16 vCPUs (Intel Xeon).", "Together these used 55 vCPU-minutes."]}}